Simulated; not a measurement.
{"formula": "La2MnZrS6", "space_group": "P2_1/c", "property": "Bader charges", "method": {"name": "r²SCAN, with Bader's analysis of the density", "program": "our DFT code", "known_error": "In our tests on over 100 crystals, our DFT code's and VASP's mean charges of an element differed by 0.01 e in the median, and by about 0.3 e at most, in perchlorates, where our DFT code's match a calculation with all the electrons."}, "notes": ["A Bader charge is not an oxidation state: in a salt it's usually smaller, and in an alloy it also counts how the atoms share the space.", "Our own script averages the atoms' charges, and gives any maximum of the density on a bond between two like atoms of a non-metal or metalloid to those atoms.", "The remaining notes are on the crystal's structure and ground state.", "r²SCAN can choose the wrong magnetic order, or give one to a crystal that really has none."], "caution": "The crystal's structure or ground state is in some doubt; see the notes after the results.", "values": {"mean_charges_e": {"La": 1.96, "Mn": 1.3, "Zr": 2.19, "S": -1.23}, "mean_basin_volumes_Å3": {"La": 20.7, "Mn": 11.3, "Zr": 12.3, "S": 27.0}}, "structure": {"cell": {"a": 6.564, "b": 7.227, "c": 11.515, "beta": 123.81}, "sites": [["La", "4e", 0.2122, 0.0958, 0.7467], ["Mn", "2a", 0, 0, 0], ["Zr", "2d", 0.5, 0, 0.5], ["S", "4e", 0.1252, 0.1863, 0.4435], ["S", "4e", 0.2632, 0.6914, 0.4418], ["S", "4e", 0.3657, 0.0314, 0.2472]], "relaxed_in": "r²SCAN", "starting_structure": "a calculated one from the Alexandria database"}, "ground_state": {"method": "r²SCAN", "program": "our DFT code", "energy_above_hull_meV_per_atom": 15, "magnetic_order": "antiferromagnetic"}, "notes_on_the_results": {"notes": ["The remaining notes are on the crystal's structure and ground state.", "Without a U, the gap in r²SCAN of a compound with moments on an open d shell can be several times too narrow."]}, "run_times": {"this_property": ["Our DFT code, r²SCAN single point with Bader charges (40 atoms, 48 k-points, spin-polarised): 77 s on 16 vCPUs (AMD EPYC)."]}}